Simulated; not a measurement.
{"formula": "Ni2FeTe2", "space_group": "P2_1/m", "property": "electric field gradients and quadrupole couplings", "method": {"name": "r²SCAN", "program": "our DFT code", "known_error": "In our tests on 74 crystals, none a known magnet or with a U, 83 quadrupole couplings lay typically 10% from the measured ones, but small ones can be far off, and in four salts with nearly degenerate d orbitals Fe's Mössbauer splittings were mostly 1.6 to 3 times too large."}, "notes": ["The gradients are for atoms at rest. Vzz is the tensor's principal value of largest size. A coupling is the size of eQVzz/h, for the isotope's tabulated quadrupole moment Q (Stone, IAEA, INDC(NDS)-0833, 2021). A site's number counts its element's sites in the structure's order.", "Spin–orbit coupling is left out, which can move the gradients at and beside Te. In our tests it moved some heavy elements' by next to nothing, and Bi's in Bi₂Se₃ by over half.", "The gradients are those of the magnetic state, whose order, uneven filling of the orbitals or slight distortion can give a site a gradient or an asymmetry that the structure's symmetry forbids. Where it makes a site's atoms differ, the largest is given. An NQR line leaves out the hyperfine field of that order, which would split it.", "The remaining notes are on the crystal's structure and ground state.", "r²SCAN can give a metal moments that are too large, or that the real one lacks, and can choose the wrong order."], "caution": "Some of these results are doubtful; see the notes after them.", "structure": {"cell": {"a": 6.451, "b": 3.781, "c": 7.441, "beta": 90.03}, "sites": [["Ni", "2e", 0.008, 0.25, 0.1356], ["Ni", "2e", 0.711, 0.25, 0.3689], ["Fe", "2e", 0.9918, 0.25, 0.6167], ["Te", "2e", 0.2612, 0.25, 0.8798], ["Te", "2e", 0.3039, 0.25, 0.3726]], "relaxed_in": "r²SCAN", "starting_structure": "a calculated one, made by putting other elements into a structure from the Materials Project or the Crystallography Open Database and relaxing it with the learned potential PET-OMat"}, "values": {"sites": {"Ni1": {"Vzz_1e21_V_per_m2": 2.69, "asymmetry": 0.12, "Vzz_axis": "along its bonds to Ni and Te", "isotope": "61Ni", "quadrupole_coupling_size_MHz": 10.5, "highest_NQR_line_MHz": 5.29}, "Ni2": {"Vzz_1e21_V_per_m2": -4.4, "asymmetry": 0.04, "Vzz_axis": "along a (towards a neighbouring Te)", "isotope": "61Ni", "quadrupole_coupling_size_MHz": 17.3, "highest_NQR_line_MHz": 8.63}, "Fe": {"Vzz_1e21_V_per_m2": 3.54, "asymmetry": 0.38}, "Te1": {"Vzz_1e21_V_per_m2": -16.5, "asymmetry": 0.31}, "Te2": {"Vzz_1e21_V_per_m2": 1.32, "asymmetry": 0.72}}}, "ground_state": {"method": "r²SCAN", "program": "our DFT code", "energy_above_hull_meV_per_atom": 63, "magnetic_order": "ferromagnetic", "kind_of_order_is_decided_in_this_method": false}, "notes_on_the_results": {"notes": ["By Löwdin's projections, Ni1's d orbitals hold 8.97 electrons, and dxy + dx²−y² − (dxz + dyz)/2 − dz² is +0.13, with z along the axis of Vzz; Ni2's d orbitals hold 8.96 electrons, and dxy + dx²−y² − (dxz + dyz)/2 − dz² is −0.13, with z along the axis of Vzz. These counts move charge from anions to cations, so they compare only between sites with like neighbours, and to about 0.03 electron. A positive imbalance makes Vzz more positive, but uneven p orbitals, which aren't counted, often outweigh it.", "The gradient at Ni1 and Ni2 is less sure than the known error says. In our repeats of gradients over 0.3 × 10²¹ V/m² that passed our other checks, our DFT code's and VASP's sizes differed by over a quarter at 17 of 48 sites of Ni and 12 of 44 of Ir, against 4% of all others.", "At Fe, Te1 and Te2, a coarser mesh of k-points may change the gradient by up to a quarter, or by 0.04 × 10²¹ V/m² where it is small.", "The remaining notes are on the crystal's structure and ground state.", "The magnetic order is undecided, since the lowest states are too close to rank with confidence."]}, "run_times": {"this_property": ["Our DFT code, r²SCAN single point with electric field gradients, 2 runs (10 atoms, spin-polarised): 95 s (1,008 k-points) and 2.8 min (2,160 k-points) on 16 vCPUs (AMD EPYC).", "Our DFT code, r²SCAN single point (10 atoms, 480 k-points, spin-polarised): 72 s on 16 vCPUs (AMD EPYC).", "Together these used 89 vCPU-minutes."]}}